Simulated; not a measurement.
{"material": "amorphous Si₆₅Y₂₇Al₈ oxide", "nominal_atomic_percent": {"Al": 2.83, "O": 64.6, "Si": 23.01, "Y": 9.56}, "how_its_cells_were_made": "The learned potential PET-MAD-S 1.6 cooled 6 melts of about 98 atoms (starting temperature 3800 to 4500 K) at 84 to 98 K/ps, with its pressure corrected to DFT's, to 45% of their starting temperature, and then to 300 K in a few ps. VASP, in r²SCAN+rVV10 without spin, then relaxed each glass's atoms and volume at 0 K. Springs kept the hot anions from pairing. So fast a quench leaves more disorder than a real glass has, and the composition may really crystallise or unmix.", "cell": "Number 5 of 6. One cell's values scatter about the glass's.", "atoms_in_the_cell": {"Al": 3, "O": 62, "Si": 22, "Y": 9}, "structure": {"method": "A learned potential's quench, last relaxed in r²SCAN+rVV10 by our DFT code.", "cubic_cell_side_angstrom": 10.923, "positions_angstrom": {"Al": [[10.51, 8.14, 4.63], [9.19, 4.99, 6.19], [0.89, 4.1, 6.34]], "O": [[1.69, 0.61, 3.42], [2.65, 7.31, 4.47], [9.59, 2.3, 8.36], [7.35, 10.43, 9.63], [6.21, 1.4, 4.22], [7.57, 9.95, 3.8], [4.19, 10.65, 8.16], [10.71, 8.18, 6.35], [6.57, 3.94, 10.64], [7.5, 7.57, 6.34], [4.09, 2.28, 1.77], [2.1, 7.01, 7.02], [8.67, 2.73, 3.5], [2.15, 5.74, 2.42], [8.41, 4.48, 7.6], [4.28, 7.17, 1.74], [0.19, 9.53, 3.76], [0.26, 3.09, 10.48], [1.71, 2.58, 6.02], [1.26, 10.57, 5.94], [6.33, 7.61, 3.95], [3.74, 1.07, 5.14], [3.95, 4.7, 0.95], [10.88, 0.08, 0.94], [9.37, 8.72, 1.08], [9.91, 9.82, 9.58], [8.71, 4.65, 1.34], [0.49, 7.18, 8.93], [1.74, 4.86, 4.91], [4.24, 3.98, 3.66], [4.93, 10.01, 3.61], [6.26, 4.02, 2.22], [0.91, 8.75, 0.16], [3.56, 0.03, 0.5], [7.02, 2.35, 8.69], [8.58, 10.23, 7.26], [5.62, 1.4, 10.71], [6.2, 6.12, 8.14], [10.83, 6.29, 0.46], [0.21, 6.74, 3.69], [10.21, 3.67, 5.49], [5.78, 8.71, 7.92], [6.83, 6.33, 1.09], [0.34, 2.94, 3.13], [6.26, 8.86, 1.67], [2.38, 6.49, 10.79], [5.67, 4.1, 6.39], [8.9, 7.69, 4.08], [5.79, 10.56, 6.01], [1.03, 1.22, 8.71], [5.29, 7.91, 10.39], [10.27, 1.02, 4.7], [3.26, 2.42, 10.16], [10.76, 5.7, 6.72], [0.91, 3.82, 8.14], [3.87, 4.83, 8.27], [7.91, 2.33, 6.23], [8.12, 8.05, 8.79], [3.75, 8.93, 6.19], [8.18, 1.95, 0.24], [4.5, 6.41, 6.21], [7.99, 5.48, 4.92]], "Si": [[4.05, 1.56, 0.28], [6.92, 7.52, 7.86], [0.5, 7.1, 7.29], [10.09, 2.62, 4.21], [10.3, 9.66, 0.2], [3.28, 7.4, 5.98], [8.49, 9.7, 8.77], [5.08, 0.36, 4.66], [1.69, 6.12, 3.93], [0.16, 2.52, 8.95], [5.69, 7.53, 0.94], [3.18, 6.11, 1.27], [4.64, 3.77, 2.15], [8.21, 2.88, 7.73], [0.66, 10.9, 4.53], [7.15, 4.71, 1.01], [5.06, 5.27, 7.28], [7.6, 7.1, 4.83], [6.92, 2.35, 10.3], [0.85, 7.19, 10.51], [6.32, 9.16, 3.29], [4.87, 9.71, 7.05]], "Y": [[6.64, 3.46, 4.63], [9.89, 2.61, 1.23], [1.83, 10.28, 1.71], [9.39, 6.78, 1.91], [8.08, 0.28, 5.47], [2.5, 2.66, 4.08], [5.38, 10.01, 10.01], [2.42, 0.87, 7.18], [2.47, 4.28, 9.66]]}}, "density": {"method": "The volume that VASP's r²SCAN+rVV10 gave after the learned potential's quench.", "known_error": "It was 4% from the measured density (root mean square) in 45 oxide glasses and dense films.", "g_per_cm3": 3.17}, "thermal_conductivity": {"method": "Calculated by the harmonic theory of Allen and Feldman, in r²SCAN+rVV10 without spin, by our plane-wave PAW DFT code. That relaxed the cell's atoms again at its volume, to 0.003 eV/Å, and found its force constants by perturbation theory, at 500 eV and Γ. They were interpolated to 4×4×4 wavevectors, with the long-ranged forces of the Born charges. A mode's diffusivity sums its couplings to the others by the heat flux, and we gave that sum's delta function a Gaussian's standard deviation of 1.4 meV, which is four spacings of the lower half of the modes. The modes have Bose–Einstein statistics, and the structure is frozen at every temperature. Anharmonicity, the long free paths of sound waves, any electrons' heat and a film's interfaces are left out.", "known_error": "It usually reads low, and it failed its check on films. For about 55 bulk oxide glasses at room temperature, it gave a median 0.8 of the measured value, and 0.65 to 1.1 for eight in ten. About a quarter of those were measured as diffusivities, which we multiplied by our own heat capacities. For 19 oxide and nitride films the median was 0.8 too, but that range was 0.5 to 1.6, and it predicted the changes between one laboratory's films no better than assuming none. In–Zn and In–Ga–Zn oxides read 0.45 to 0.75, and no oxide of Hf or Zr could be checked. Other temperatures are nearly unchecked, and the cold values can be much lower still, as Si₃N₄'s was at 100 K.", "at_300_k_w_per_m_k": 0.691, "along_x_y_and_z_at_300_k_w_per_m_k": [0.767, 0.657, 0.648], "by_temperature_w_per_m_k": {"100 K": 0.363, "150 K": 0.49, "200 K": 0.577, "250 K": 0.642, "300 K": 0.691, "400 K": 0.76, "500 K": 0.805, "600 K": 0.834}}, "dielectric_response": {"method": "Perturbation theory in r²SCAN+rVV10 by our DFT code, on a shifted 2×2×2 mesh, with the ions' part from the harmonic modes at Γ. One soft mode can dominate that part in a cell.", "known_error": "These weren't themselves checked against measurements. In 356 oxide cells both constants were a median 2% above those of a method in VASP, whose static constant erred by about 25% against measured oxides. That one was 1.6 to 1.8 times too high for five of nine films with much La or Zr, and only 0.4 to 0.6 of the four highest measured constants, those of Nb₂O₅, SrTa₂O₆, LaLuO₃ and a bismuth borate.", "electronic_dielectric_constant": 2.68, "static_dielectric_constant": 7.13, "mean_born_charges_e": {"Al": 2.74, "O": -1.8, "Si": 3.22, "Y": 3.58}}, "run_times": ["r²SCAN+rVV10 relaxation, perturbation theory with a field and Allen–Feldman sums in our DFT code (96 atoms): 435 s on 16 vCPUs (AMD EPYC)."]}